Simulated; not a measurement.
{"material": "amorphous Si₈₁La₁₉ oxynitride with 16% N", "nominal_atomic_percent": {"La": 6.87, "N": 10.21, "O": 53.61, "Si": 29.31}, "how_its_cells_were_made": "The learned potential PET-MAD-S 1.6 cooled 6 melts of about 101 atoms (starting temperature 3800 to 4400 K) at 83 to 97 K/ps, with its pressure corrected to DFT's, to 45% of their starting temperature, and then to 300 K in a few ps. VASP, in r²SCAN+rVV10 without spin, then relaxed each glass's atoms and volume at 0 K. Springs kept the hot anions from pairing. So fast a quench leaves more disorder than a real glass has, and the composition may really crystallise or unmix.", "cells": 6, "density": {"method": "The volume that VASP's r²SCAN+rVV10 gave after the learned potential's quench.", "known_error": "It was 4% from the measured density (root mean square) in 45 oxide glasses and dense films.", "g_per_cm3": 3.3}, "thermal_conductivity": {"method": "Calculated by the harmonic theory of Allen and Feldman, in r²SCAN+rVV10 without spin, by our plane-wave PAW DFT code. That relaxed each cell's atoms again at its volume, to 0.003 eV/Å, and found its force constants by perturbation theory, at 500 eV and Γ. They were interpolated to 4×4×4 wavevectors, with the long-ranged forces of the Born charges. A mode's diffusivity sums its couplings to the others by the heat flux, and we gave that sum's delta function a Gaussian's standard deviation of 1.4 to 1.5 meV, which is four spacings of the lower half of the modes. The modes have Bose–Einstein statistics, and the structure is frozen at every temperature. Anharmonicity, the long free paths of sound waves, any electrons' heat and a film's interfaces are left out.", "known_error": "It usually reads low, and it failed its check on films. For about 55 bulk oxide glasses at room temperature, it gave a median 0.8 of the measured value, and 0.65 to 1.1 for eight in ten. About a quarter of those were measured as diffusivities, which we multiplied by our own heat capacities. For 19 oxide and nitride films the median was 0.8 too, but that range was 0.5 to 1.6, and it predicted the changes between one laboratory's films no better than assuming none. In–Zn and In–Ga–Zn oxides read 0.45 to 0.75, and no oxide of Hf or Zr could be checked. Other temperatures are nearly unchecked, and the cold values can be much lower still, as Si₃N₄'s was at 100 K.", "numerical_tests": "In tests on three to fourteen oxide cells each, other k-points, a higher cutoff or HSE06 moved the value at 300 K by under 2%. Twice the atoms moved Al₂O₃'s by 2%, and SiO₂'s by −1 ± 8%. VASP's force constants, with our own sum, agreed within 3% in two cells.", "cautions": ["Some of these results are doubtful; see the notes after them."], "at_300_k_w_per_m_k": 0.762, "its_standard_error_over_the_cells": 0.01, "by_cell_at_300_k_w_per_m_k": {"1": 0.795, "2": 0.73, "3": 0.79, "4": 0.777, "5": 0.71, "6": 0.772}, "thermal_diffusivity_at_300_k_mm2_per_s": 0.415, "by_temperature_w_per_m_k": {"100 K": 0.366, "150 K": 0.514, "200 K": 0.622, "250 K": 0.702, "300 K": 0.762, "400 K": 0.846, "500 K": 0.899, "600 K": 0.934}, "notes_on_the_results": {"cautions": ["In cell 6, some interpolated modes away from Γ are imaginary, and are left out."]}}, "minimum_thermal_conductivity": {"method": "Cahill and Pohl's formula, for comparison, with the speeds of sound from Voigt's averages of VASP's r²SCAN+rVV10 elastic constants. For those a learned potential proposed how the ions follow a strain.", "known_error": "For about 75 oxides and nitrides, the value at 300 K was a median 1.0 times the measured one, and 0.7 to 1.6 for eight in ten. Such cells' Young's moduli average about a fifth under the measured ones, so the speeds are probably a tenth low.", "longitudinal_and_transverse_speeds_km_per_s": [5.42, 3.15], "at_300_k_w_per_m_k": 0.99, "at_high_temperature_w_per_m_k": 1.1}, "thermodynamics": {"method": "Our harmonic sums over the same r²SCAN+rVV10 modes of our DFT code, at constant volume.", "known_error": "They weren't checked against measurements. They leave out anharmonicity, expansion, the glass transition and the configurational entropy.", "heat_capacity_j_per_g_k": {"100 K": 0.211, "150 K": 0.322, "200 K": 0.415, "250 K": 0.493, "300 K": 0.557, "400 K": 0.654, "500 K": 0.719, "600 K": 0.763}, "vibrational_entropy_at_300_k_j_per_k_and_mole_of_atoms": 15.5, "zero_point_energy_mev_per_atom": 96.8}, "vibrations": {"method": "Our sums over the same harmonic r²SCAN+rVV10 modes and Allen–Feldman diffusivities of our DFT code, with the cells pooled. A participation ratio is 1 where all atoms share a mode's energy equally.", "known_error": "They weren't checked against measurements. In four cells of various glasses, VASP's wavenumbers agreed within about 5 cm⁻¹ (root mean square). So small a cell describes the lowest band poorly, and overstates a localised mode's participation ratio.", "columns": ["per cent of the modes", "their mean diffusivity in mm²/s", "per cent of the conductivity at 300 K", "their mean participation ratio at Γ", "per cent of the infrared intensity at Γ, by the Born charges of every cell"], "by_wavenumber_per_cm": {"0 to 100": [7.4, 0.647, 18.4, 0.17, 0.7], "100 to 200": [13.0, 0.52, 25.0, 0.39, 2.2], "200 to 300": [12.3, 0.438, 18.6, 0.44, 2.7], "300 to 400": [12.3, 0.405, 15.3, 0.46, 4.7], "400 to 500": [12.1, 0.351, 11.4, 0.44, 10.1], "500 to 600": [6.2, 0.261, 3.7, 0.38, 3.7], "600 to 700": [5.5, 0.225, 2.2, 0.31, 3.9], "700 to 800": [6.3, 0.215, 2.0, 0.27, 6.9], "800 to 900": [4.8, 0.132, 0.7, 0.16, 10.8], "900 to 1000": [6.8, 0.154, 0.9, 0.15, 23.2], "1000 to 1100": [7.7, 0.23, 1.1, 0.21, 20.8], "1100 to 1200": [4.9, 0.238, 0.6, 0.13, 9.1], "1200 to 1300": [0.7, 0.136, 0.0, 0.04, 1.2]}}, "dielectric_response": {"method": "Perturbation theory in r²SCAN+rVV10 by our DFT code, on a shifted 2×2×2 mesh, with the ions' part from the harmonic modes at Γ. One soft mode can dominate that part in a cell, so these are medians over every cell.", "known_error": "These weren't themselves checked against measurements. In 356 oxide cells both constants were a median 2% above those of a method in VASP, whose static constant erred by about 25% against measured oxides. That one was 1.6 to 1.8 times too high for five of nine films with much La or Zr, and only 0.4 to 0.6 of the four highest measured constants, those of Nb₂O₅, SrTa₂O₆, LaLuO₃ and a bismuth borate.", "electronic_dielectric_constant": 2.82, "static_dielectric_constant": 8.4, "mean_born_charges_e": {"La": 3.85, "N": -2.18, "O": -1.85, "Si": 3.24}}, "run_times": ["r²SCAN+rVV10 relaxation, perturbation theory with a field and Allen–Feldman sums in our DFT code, 6 runs (97 to 102 atoms): 307 to 559 s each on 16 vCPUs (AMD EPYC)."]}